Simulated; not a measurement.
{"film": "amorphous TeO₂", "guest": "Ir", "charge": "+1", "method": "Plane-wave PAW DFT in our DFT code, at Γ, in fixed periodic cells with one added atom of the guest. Many starts were proposed by a learned potential, and r²SCAN found every structure here, with a cutoff of 330 eV, coarse grids and a held total spin. Energies are single points at those structures, with a free spin and the program's search for lower electronic states, in r²SCAN, r²SCAN+rVV10 and PBEsol at 570 eV, and in HSE06 and DD-PBE0 at 510 eV. (The cutoffs are smooth, and the program's warnings quote their upper ends, 10% higher.) Another method may prefer another site, spin or path than r²SCAN's. DD-PBE0 is PBE0 with 1/ε∞ of exact exchange, here 0.22. A full shell with a wide gap was tested for a magnetic state only in r²SCAN. There is no spin–orbit coupling, and no thermal or zero-point term. A cell's highest filled and lowest empty Kohn–Sham levels are given where they lie at the guest, shifted for its images, which can put them outside the gap.", "cells": "The film is modelled by 6 periodic cells, with no surface, which were chosen from 8 for a low energy and a wide gap. First the learned potential PET-MAD-S 1.6 quenched them from the melt at a median rate of about 50 K/ps, with springs to keep hot anions from pairing. r²SCAN, in an earlier build of our DFT code, then aged each by keeping whichever of over 100 local disturbances lowered it, and r²SCAN+rVV10 relaxed it to zero stress. This record uses 2 of them.", "check_against_measurements": "This film and charge haven't been checked. In the method's main check, which it missed, singly charged ions' barriers in SiO₂ and As₂Se₃ were about a quarter too low. Six looser comparisons were from 56% too low to 31% too high, and four disputed or doubtful measurements were missed by factors of 2 to 9.", "known_errors": "Cells' barriers scatter by a median 21% of their mean. A missed chain leaves a barrier too high, and a missed site too low. Searched twice as hard from another seed, 11 barriers under 2.8 eV moved by a mean of 7% (37% at worst). Higher ones are usually too high: 11 moved by a mean of 12% (39% at worst), mostly downwards. The RPA, at r²SCAN's structures, differed from 113 full shells' barriers by a mean of 4%, and VASP's r²SCAN from 14 barriers by 1%. In cells four times as large, 9 barriers at charge +1 moved by a mean of 1.4%, and 3 other saddles weren't found again. Real films have rarer and deeper traps, and other defects, than a few small cells do.", "film_alone": {"atoms_in_a_cell": {"O": 68, "Te": 34}, "density_g_per_cm3": 5.61, "r²SCAN_permittivity_at_Γ_as_a_median_of_three_cells": {"static": 24.56, "optical": 4.49}, "gap_at_Γ_eV": {"r²SCAN": 3.12, "r²SCAN+rVV10": 3.09, "PBEsol": 2.74, "HSE06": 3.91, "DD-PBE0": 4.42}}, "definitions": "A cell's barrier is the highest top on the lowest chain of hops found that takes the guest from its lowest site to a site at least 10 Å away, and counts from the lowest site. The search, in r²SCAN, pulled the guest from the low sites in many directions, ran elastic bands between some of them, converged the saddles that mattered, and relaxed to both sides of each. The other methods were run only at the first site and r²SCAN's one or two highest tops, so they can miss their own highest. It's that atom's own barrier, with no field and no other defect. The charge is the whole cell's, and the barrier has no correction for its images. The film's strain energy is that of its atoms as they stand, with the guest taken away, over the untouched film. Its lasting change compares the last site with the first, each emptied and relaxed. Two of the film's atoms count as bonded up to 0.33 Å over their covalent radii's sum, unless both are Si, Ge, B or P and they share two or more N, O or C neighbours. A bond is listed as broken or made only if their distance also changes by over 0.5 Å, and a metal's contacts with metals, Si or Ge aren't listed.", "this_charge's_mean_energy_over_the_stablest_at_mid-gap_eV": {"r²SCAN": 0.0, "HSE06": 0.0}, "methods_spread_percent_of_r²SCAN's": 8, "methods_agree_on_the_cells'_order": true, "rates": {"about": "log₁₀ of the rate a second of such a move, from each method's mean barrier, with an assumed prefactor of 10¹³ a second, no field, and the film and the charge unchanged. An error of 0.2 eV is 1.5 powers of ten at 400 °C.", "100 °C": {"r²SCAN": -26.3, "r²SCAN+rVV10": -26.3, "PBEsol": -27.4, "HSE06": -29.4, "DD-PBE0": -29.0, "r²SCAN's_slowest_and_fastest_cells": [-31.1, -21.6]}, "400 °C": {"r²SCAN": -8.8, "r²SCAN+rVV10": -8.8, "PBEsol": -9.4, "HSE06": -10.5, "DD-PBE0": -10.3, "r²SCAN's_slowest_and_fastest_cells": [-11.4, -6.2]}}, "by_cell": {"cell 1": {"search": "8 paths that a learned potential proposed, 1263 pulls (554 of them drawing together atoms of the film that had lost a bond) and 44 bands met 765 sites and 116 converged saddles, in 69,217 force calls, of which the last 8,417 gained little or nothing.", "r²SCAN": {"first_site": {"film's_bonds_changed": {"broken": {"Te–O": 1}, "made": {"Te–O": 4}}, "neighbours_Å": "O 2.04, O 2.04, O 2.06, O 2.15, Te 2.54, Te 2.54", "guest's_Bader_charge_e": 0.87, "cell's_moment_μB": 0, "highest_filled_level": {"over_the_film's_valence_edge_eV": 0.39, "share_on_the_guest": 0.37}, "lowest_empty_level": {"over_the_film's_valence_edge_eV": 2.46, "share_on_the_guest": 0.3}, "film's_strain_energy_eV": 4.62, "atoms_within_3.6_Å_of_the_guest_xyz": "O 1.76 1.03 0.03; O -1.75 -1.02 0.30; O -0.52 1.96 -0.34; O -0.69 0.47 1.98; Te -0.41 -0.31 -2.48; Te 1.43 -2.07 0.33; Te 1.38 2.84 -0.49; O 0.60 1.46 -2.85; O -2.07 0.75 -2.46; O 2.54 -1.59 -1.39; O -3.17 1.12 0.55; O -0.47 -3.38 -0.16; Te -2.91 -0.27 1.76; O 1.77 0.08 2.97; O -1.74 -2.04 -2.26; O 1.03 -2.51 2.25"}, "highest_top": {"distance_from_the_lowest_site_Å": 4.6, "film's_bonds_changed_since_then": {"broken": {"Te–O": 6}, "made": {"Te–O": 4}}, "neighbours_Å": "O 1.97, O 1.99, O 2.45, Te 2.61, Te 2.74", "guest's_Bader_charge_e": 0.58, "cell's_moment_μB": 0, "highest_filled_level": {"over_the_film's_valence_edge_eV": 0.6, "share_on_the_guest": 0.66}, "lowest_empty_level": {"over_the_film's_valence_edge_eV": 2.28, "share_on_the_guest": 0.27}, "film's_strain_energy_eV": 3.57, "atoms_within_3.6_Å_of_the_guest_xyz": "O 1.14 0.77 1.42; O -0.53 -1.01 1.62; O -0.53 -1.64 -1.73; Te 0.05 2.12 -1.52; Te 1.12 -2.32 -0.95; O -2.77 0.04 -0.08; O -1.15 1.94 1.87; Te 0.01 0.61 3.09; Te -2.25 -2.00 1.08; O -1.75 1.50 -2.34; O 0.64 -3.31 0.56; Te 2.80 -0.61 2.03; O 3.46 0.65 -0.56"}, "hops": [{"top_eV": 2.37, "neighbours_at_the_top_Å": "O 2.00, O 2.03, O 2.06, O 2.40, Te 2.55, Te 3.26", "next_site_eV": 0.75, "neighbours_there_Å": "O 2.03, O 2.06, O 2.08, Te 2.48, O 2.59, Te 2.64", "guest_moves_Å": 0.1, "film's_largest_move_Å": 2.5, "lesser_sites_passed": 8}, {"top_eV": 2.37, "neighbours_at_the_top_Å": "O 1.97, O 2.08, O 2.14, Te 2.40, O 2.54, O 2.64", "next_site_eV": 0.3, "neighbours_there_Å": "O 2.00, O 2.08, O 2.08, O 2.08, O 2.30, Te 2.52", "guest_moves_Å": 3.7, "film's_largest_move_Å": 2.4, "lesser_sites_passed": 6}, {"top_eV": 2.02, "neighbours_at_the_top_Å": "O 2.01, O 2.05, O 2.09, O 2.09, Te 2.49, O 2.60", "next_site_eV": 0.22, "neighbours_there_Å": "O 2.02, O 2.04, O 2.09, O 2.15, O 2.19, Te 2.48", "guest_moves_Å": 0.8, "film's_largest_move_Å": 1.9, "lesser_sites_passed": 1}, {"top_eV": 2.34, "neighbours_at_the_top_Å": "O 1.93, O 2.05, O 2.11, Te 2.48, Te 2.84", "next_site_eV": 0.33, "neighbours_there_Å": "O 2.01, O 2.02, O 2.06, O 2.12, Te 2.49", "guest_moves_Å": 1.2, "film's_largest_move_Å": 2.0, "lesser_sites_passed": 6}, {"top_eV": 2.56, "neighbours_at_the_top_Å": "O 1.97, O 1.99, O 2.45, Te 2.61, Te 2.74", "next_site_eV": 0.81, "neighbours_there_Å": "O 2.02, O 2.03, O 2.07, O 2.12, Te 2.52, Te 3.16", "guest_moves_Å": 4.3, "film's_largest_move_Å": 1.5, "lesser_sites_passed": 6}, {"top_eV": 2.35, "neighbours_at_the_top_Å": "O 2.04, O 2.06, O 2.12, Te 2.69, Te 3.06", "next_site_eV": 0.75, "neighbours_there_Å": "O 2.06, O 2.06, O 2.07, O 2.16, Te 2.46, Te 2.56", "guest_moves_Å": 5.3, "film's_largest_move_Å": 1.3, "lesser_sites_passed": 10}], "film's_bonds_changed_at_the_end": {"broken": {"Te–O": 7}, "made": {"Te–O": 3}}, "lasting_change_in_the_film_eV": -1.06}}, "cell 2": {"search": "6 paths that a learned potential proposed, 409 pulls (170 of them drawing together atoms of the film that had lost a bond) and 25 bands met 311 sites and 53 converged saddles, in 23,939 force calls, of which the last 8,159 gained little or nothing.", "r²SCAN": {"lowest_site": {"film's_bonds_changed": {"broken": {"Te–O": 3}, "made": {"Te–O": 1}}, "neighbours_Å": "O 2.01, O 2.06, O 2.07, O 2.08, O 2.36, Te 2.44", "guest's_Bader_charge_e": 1.03, "cell's_moment_μB": 0, "highest_filled_level": {"over_the_film's_valence_edge_eV": 0.97, "share_on_the_guest": 0.57}, "film's_strain_energy_eV": 5.27, "atoms_within_3.6_Å_of_the_guest_xyz": "O -0.12 -2.00 -0.13; O 1.91 0.40 -0.63; O -1.82 -0.01 0.98; O 0.09 2.03 0.45; O 1.42 -0.87 1.67; Te -0.80 0.38 -2.27; Te 2.33 1.45 0.90; O -1.52 -1.54 -2.31; O 0.37 2.41 -2.29; Te -1.99 -0.96 2.57; O 0.72 -0.08 -3.35; Te 1.31 -3.21 -0.38; O 2.24 -2.12 -1.70"}, "highest_top": {"distance_from_the_lowest_site_Å": 8.5, "film's_bonds_changed_since_then": {"broken": {"Te–O": 4}, "made": {"Te–O": 6}}, "neighbours_Å": "O 2.08, O 2.13, O 2.20, Te 2.44, Te 2.49", "guest's_Bader_charge_e": 0.52, "cell's_moment_μB": 0, "highest_filled_level": {"over_the_film's_valence_edge_eV": 0.37, "share_on_the_guest": 0.45}, "lowest_empty_level": {"over_the_film's_valence_edge_eV": 1.43, "share_on_the_guest": 0.35}, "film's_strain_energy_eV": 4.47, "atoms_within_3.6_Å_of_the_guest_xyz": "O -0.34 0.97 -1.81; O 1.04 -1.18 1.44; O 0.56 1.41 1.59; Te -1.23 -1.94 -0.83; Te 1.66 0.59 -1.77; O -2.68 0.43 0.09; O 1.68 2.59 -0.72; O 3.07 0.94 0.79; O 0.23 -2.95 -1.51; O -1.59 2.88 -0.59; O 2.83 -1.66 -0.83; Te 0.70 -0.72 3.25; Te 2.02 2.56 1.14; O 1.70 -0.93 -2.99"}, "hops": [{"top_eV": 2.37, "neighbours_at_the_top_Å": "O 1.92, O 1.98, O 2.03, Te 2.65, Te 2.91", "next_site_eV": 1.12, "neighbours_there_Å": "O 1.99, O 2.07, O 2.11, O 2.14, Te 2.55", "guest_moves_Å": 2.0, "film's_largest_move_Å": 1.3, "lesser_sites_passed": 1}, {"top_eV": 2.58, "top_is": "the highest point of a pull or a band, as no saddle converged", "neighbours_at_the_top_Å": "O 2.03, O 2.04, Te 2.46, Te 2.70, Te 2.99", "next_site_eV": 1.16, "neighbours_there_Å": "O 2.00, O 2.04, O 2.04, Te 2.49, Te 2.68, Te 3.18", "guest_moves_Å": 3.1, "film's_largest_move_Å": 1.6, "lesser_sites_passed": 6}, {"top_eV": 2.47, "neighbours_at_the_top_Å": "O 1.92, O 1.97, O 2.09, O 2.61, Te 2.67, Te 3.20", "next_site_eV": 0.88, "neighbours_there_Å": "O 2.00, O 2.02, O 2.04, O 2.11, Te 2.44", "guest_moves_Å": 0.7, "film's_largest_move_Å": 1.7, "lesser_sites_passed": 2}, {"top_eV": 2.79, "top_is": "the highest point of a pull or a band, as no saddle converged", "neighbours_at_the_top_Å": "O 2.01, O 2.02, O 2.08, O 2.43, Te 2.46, Te 3.32", "next_site_eV": 1.38, "neighbours_there_Å": "O 2.00, O 2.05, O 2.07, O 2.10, Te 2.49, Te 3.01", "guest_moves_Å": 3.7, "film's_largest_move_Å": 2.5, "lesser_sites_passed": 4}, {"top_eV": 3.26, "neighbours_at_the_top_Å": "O 2.08, O 2.13, O 2.20, Te 2.44, Te 2.49", "next_site_eV": 1.0, "neighbours_there_Å": "O 1.98, O 2.04, O 2.06, O 2.12, O 2.12, Te 2.46", "guest_moves_Å": 2.8, "film's_largest_move_Å": 1.2, "lesser_sites_passed": 14}, {"top_eV": 3.19, "neighbours_at_the_top_Å": "O 1.98, O 2.05, O 2.07, O 2.10, Te 2.63", "next_site_eV": 2.23, "neighbours_there_Å": "O 1.97, O 2.02, O 2.10, O 2.12, Te 2.60", "guest_moves_Å": 1.8, "film's_largest_move_Å": 1.7, "lesser_sites_passed": 2}], "film's_bonds_changed_at_the_end": {"broken": {"Te–O": 13}, "made": {"Te–O": 13}}, "lasting_change_in_the_film_eV": 1.0}}}, "doubts": ["Some of these results are doubtful; see the notes after them."], "notes_on_the_results": {"doubts": ["In cell 2 the guest leaves the film damaged, so a lower way probably exists, which may be a collective one.", "In the single step over the highest top in cell 2, one of the film's atoms moves 1.2 Å, and the guest only 0.4 Å. That may be what frees the guest, or a lower chain may avoid it."]}, "run_times": ["further relaxations at one charge, in r²SCAN at the searches' cutoff, in our DFT code, 2 runs (103 atoms): 104 to 116 s each on one H100.", "a stretch of the search for hops, in r²SCAN at the searches' cutoff, in our DFT code, 10 runs (103 atoms): 148 to 4,216 s each on one H100.", "searches for saddles and their ends with a learned potential, and not DFT, 6 runs (103 atoms): 648 to 959 s each on one shared H100.", "saddles from proposed paths, in r²SCAN at the searches' cutoff, in our DFT code, 3 runs (103 atoms): 272 to 320 s each on one H100.", "bands that could complete a lower chain, in r²SCAN at the searches' cutoff, in our DFT code, 4 runs (103 atoms): 64 to 98 s each on one H100.", "relaxations of the film with the guest taken out, in r²SCAN at the searches' cutoff, in our DFT code, 3 runs (102 atoms): 376 to 737 s each on 4 vCPUs (AMD EPYC 9755).", "single points in r²SCAN, with the search for lower states, in our DFT code, 9 runs (102 to 103 atoms): 119 to 1,124 s each on 8 vCPUs (AMD EPYC 9755).", "single points in r²SCAN, then r²SCAN+rVV10, then PBEsol, with the search for lower states, in our DFT code, 6 runs (103 atoms): 308 to 482 s each on 8 vCPUs (AMD EPYC 9755).", "single points in HSE06, then DD-PBE0, with the search for lower states, in our DFT code, 6 runs (103 atoms): 31 to 44 s each on one H100."]}